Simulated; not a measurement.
{"formula": "Ag3AsSe4", "space_group": "Pmn2_1", "property": "point defect", "of": {"defect": "interstitial As"}, "method": {"name": "r²SCAN+rVV10 supercell at one k-point, searched from several starting structures in PBEsol, corrected for its size, and set against HSE06's band edges", "program": "VASP 6.6.1, with our DFT code for the band edges and the permittivity, and pydefect 0.10.1 for the correction"}, "notes": ["Only its likeliest places were calculated, so a lower one may have been missed. Only the nearest neighbours are listed, so longer bonds may be left out.", "The remaining notes are on the crystal's structure and ground state.", "r²SCAN+rVV10 puts Cu's and Ag's filled d levels too high, so such a compound's gap is typically 0.6 to 1.1 eV too narrow, and can close."], "caution": "Some of these results are doubtful; see the notes after them.", "structure": {"cell": {"a": 7.97, "b": 7.409, "c": 6.664}, "sites": [["Ag", "2a", 0, 0.1627, 0], ["Ag", "4b", 0.2001, 0.2792, 0.3701], ["As", "2a", 0, 0.7996, 0.3993], ["Se", "2a", 0, 0.0755, 0.5756], ["Se", "2a", 0, 0.8132, 0.0466], ["Se", "4b", 0.2354, 0.6292, 0.4978]], "relaxed_in": "r²SCAN+rVV10", "starting_structure": "a guess, made by putting other elements into another crystal's structure, and relaxing or resizing it with learned potentials"}, "values": {"stable_charges": null, "transition_levels": null, "formation_energy_with_fermi_level_at_valence_band_top_eV": null, "formation_energy_with_fermi_level_in_mid_gap_eV": null}, "ground_state": {"method": "r²SCAN+rVV10", "program": "our DFT code", "energy_above_hull_meV_per_atom": 39, "magnetic_order": "none"}, "notes_on_the_results": {"notes": ["Charges from +3 to −1 were calculated, in a supercell of 48 atoms whose images lie 10.0 Å apart. There, at one mean-value k-point, away from Γ, VASP relaxed 19 defect structures with PBEsol, and then, with r²SCAN+rVV10, the best at each charge that the defect held. A relaxation stops, often at its first step in the second functional, once it is predicted to gain under 4 meV more in the first or 8 meV in the second, and that gain is counted. One that runs out of steps may have up to 50 meV left. The size correction (after Kumagai and Oba) uses a static permittivity of 11.7 to 12.9 by axis, from our DFT code's perturbation theory with r²SCAN. That functional gives this crystal a direct gap of only 0.43 eV, so the permittivity is a rough one, from a coarse k-mesh that avoids the points of high symmetry.", "The band edges are HSE06's, by our DFT code, 0.9 eV apart. Aligned by the mean electrostatic potential, HSE06's valence-band top lies 0.37 eV below r²SCAN+rVV10's, and its conduction-band bottom 0.25 eV above r²SCAN+rVV10's, whose gap is 0.31 eV with the supercell's settings. Unless it is said below, a deep level stays put while those edges move, so its depth changes by that edge's shift.", "The defect's levels aren't settled, since at a charge of +3 and −1 the whole cell rearranged. Started from the same rearrangement, the perfect supercell gains nothing that matters in PBEsol, so the rearrangement is the defect's own, and reaches too far for this cell.", "The study goes on without counting those runs of the defect, so none of the numbers below is settled. That leaves no calculated state at a charge of −1, though one there may be stable. It may lie far lower, so any formation energy below may be far too high, and any charge beyond those that were calculated is a guess. As the Fermi level rises through the gap, the defect's charge goes from +1 to 0. (+1/0) is shallow: no deeper state of its electron was found, and a hydrogen-like model with a calculated band mass of 0.16 free-electron masses binds it by roughly 0.014 eV.", "At a charge of +1, it has 4 Se at 2.35 to 2.82 Å and 1 Ag at 2.85 Å, and one Se atom has moved 0.9 Å towards it.", "Formation energy, not settled: 1.41 eV with the Fermi level in mid-gap (0.95 eV at the valence-band top and 1.86 eV at the conduction-band bottom), under the conditions of growth that favour the defect most, with a chemical potential, counted from the element at 0 K, of −0.30 eV for As, in equilibrium with solid AgSe₂ (structure by analogy) and solid AgAsSe₂ (structure by analogy). These energies put the crystal 39 meV per atom above its competing phases of other formulas, so it is taken as level with them, which narrows the chemical potentials' range or fixes them.", "At a charge of +3, +1, 0 and −1 at least one starting structure didn't settle, or rearranged the whole cell, and is left out.", "These further numbers aren't settled. States at a charge of +3 and −1 aren't counted, since the whole cell rearranged. If they are counted, then by r²SCAN+rVV10's own states, at +3, +1, 0 and −1, (+1/−1) lies 0.38 eV above the valence-band top, and the uncounted state at a charge of +3 misses being stable by 0.21 eV. The formation energy in mid-gap is then 1.24 eV, under the conditions of growth that favour the defect most.", "The remaining notes are on the crystal's structure and ground state.", "An estimate puts this formula's other structure higher. It rests on a stored DFT result in our DFT code's r²SCAN, shifted by a fit to the scale of our DFT code's r²SCAN+rVV10. Only the shift depends on a structure that a learned potential relaxed."], "on_the_method": {"known_error": "This sort of defect wasn't checked systematically, but donors' levels deeper than 0.1 eV were 0.4 eV from measured ones on average, and anion vacancies' 0.6 eV; formation energies were 0.5 eV off for Schottky and Frenkel pairs, nearly all in halides, and a like calculation of neutral oxygen vacancies was 0.8 eV off."}}, "run_times": {"this_property": ["Our DFT code, r²SCAN single point, 2 runs (16 atoms): 28 s (36 k-points) and 65 s (120 k-points) on 4 vCPUs (AMD EPYC).", "Our DFT code, r²SCAN single point with band energies (16 atoms, 72 k-points, bands at 94 k-points): 37 s on 16 vCPUs (AMD EPYC).", "Our DFT code, r²SCAN single point with band energies (16 atoms, 72 k-points, bands at 11 k-points): 51 s on 4 vCPUs (AMD EPYC).", "Our DFT code, HSE06 single point with band energies (16 atoms, 54 k-points, bands at 2 k-points): 5.8 min on 16 vCPUs (AMD EPYC).", "Our DFT code, HSE06 single point (16 atoms, 54 k-points): 5.5 min on 16 vCPUs (AMD EPYC).", "Our DFT code, r²SCAN single point with band energies (16 atoms, 54 k-points, bands at 4 k-points): 28 s on 4 vCPUs (AMD EPYC).", "Our DFT code, r²SCAN DFPT permittivity and Born charges with their ground state (16 atoms, 36 k-points): 11 min on 16 vCPUs (AMD EPYC).", "Our DFT code, r²SCAN DFPT Γ-point phonons with their ground state (16 atoms, 36 k-points): 92 min on 16 vCPUs (AMD EPYC).", "pydefect, finite-size charge corrections, 22 runs: 2 to 3 s each on 4 vCPUs (AMD EPYC), summing to 51 s.", "Its runs, timed or not, include those on the perfect crystal, and any on an element, but not those behind its hull of competing phases."]}}